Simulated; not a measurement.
{"series": "A film of tetragonal (P4mm) PbZr₀.₅Ti₀.₅O₃ (001), 17 cation planes thick, at the polar bulk's lattice, between Rh-ended RhAl(001) electrodes", "what_changes": "the film's endings", "about": "These values are gathered from the members' own records, and the series may have further members that aren't given here. A pair of members is compared in the methods that have both. The methods disagree on it if two put it in opposite orders, each by more than any stated margin, and it's otherwise too close to tell if one is within that margin. Signs are counted likewise. A percentage is null where the mean size is within the margin. Agreement between methods doesn't show that they're right.", "quantities": [{"quantity": "the electron barrier at the top electrode, with the polarisation pointing towards it, with HSE06's band edges, in eV", "methods_and_checks": ["Each is a shorted, periodic stack at 0 K, relaxed in r²SCAN+rVV10 in VASP from one domain, with interfaces that the learned potential PET-MAD proposed. The other methods are single points on that structure. The electrodes are strained onto the film, by amounts and in cells that can differ between members. An alloy is one ordered arrangement. A stack with an electrode of pure Fe, Co or Ni has collinear spin, and any other has no spin, even if it's magnetic. A barrier is the distance from the Fermi level to the film's band edge, extrapolated to its outermost cations along the straight line of the electrostatic potential at its middle's atoms, whose slope is the field. In a polar (001) fluorite that line is fitted with a tail from each face, which falls to 31% a plane, so its field is the one that the middle would have without the faces' distortions. The values with HSE06's edges are r²SCAN+rVV10's, moved by HSE06's shift of the edge in the film's bulk, so for one bulk their changes are r²SCAN+rVV10's own. These ideal interfaces miss our marks against measured ones, which are rough, oxidised and full of defects. Our 52 barriers with HSE06's edges are a mean of 0.6 eV (28%) off, counting three that we couldn't calculate as wholly wrong, and their changes between electrodes 0.47 eV (94%), with 71% of signs right. In GaN the Fermi level always came out too near the valence band, by up to 1.2 eV. In our own tests, HSE06 in the whole stack differed from its edges alone by a mean of 0.15 eV, and by up to 0.7 (25%). An electrode twice as thick moved two stacks' barriers by up to 0.07 eV (3%), and Quantum ESPRESSO matched VASP's PBEsol barriers to a mean of 0.01 eV (under 1%). Faces of nearly the same energy can have very different barriers, and the search can miss a lower one. Between HfO₂, Hf₀.₅Zr₀.₅O₂ and ZrO₂ on one electrode, beyond the usual shift between those films, 30% of the barriers differed by over 0.25 eV (14% of their mean), and the worst by 2.5 eV, which can reverse the change on switching. So such a difference may come from the face that was found, and not from the film or electrode."], "members": [{"member": "ending in (Zr,Ti)O₂", "note": "It has doubts on the k-mesh. "}, {"member": "ending in PbO", "note": "Symmetry holds its faces, which may be at a saddle point."}]}, {"quantity": "the electron barrier at the top electrode, with the polarisation pointing towards it, in eV", "methods_and_checks": ["Each is a shorted, periodic stack at 0 K, relaxed in r²SCAN+rVV10 in VASP from one domain, with interfaces that the learned potential PET-MAD proposed. The other methods are single points on that structure. The electrodes are strained onto the film, by amounts and in cells that can differ between members. An alloy is one ordered arrangement. A stack with an electrode of pure Fe, Co or Ni has collinear spin, and any other has no spin, even if it's magnetic. A barrier is the distance from the Fermi level to the film's band edge, extrapolated to its outermost cations along the straight line of the electrostatic potential at its middle's atoms, whose slope is the field. In a polar (001) fluorite that line is fitted with a tail from each face, which falls to 31% a plane, so its field is the one that the middle would have without the faces' distortions. These ideal interfaces miss our marks against measured ones, which are rough, oxidised and full of defects. Our 52 barriers with HSE06's edges are a mean of 0.6 eV (28%) off, counting three that we couldn't calculate as wholly wrong, and their changes between electrodes 0.47 eV (94%), with 71% of signs right. In GaN the Fermi level always came out too near the valence band, by up to 1.2 eV. In our own tests, HSE06 in the whole stack differed from its edges alone by a mean of 0.15 eV, and by up to 0.7 (25%). An electrode twice as thick moved two stacks' barriers by up to 0.07 eV (3%), and Quantum ESPRESSO matched VASP's PBEsol barriers to a mean of 0.01 eV (under 1%). Faces of nearly the same energy can have very different barriers, and the search can miss a lower one. Between HfO₂, Hf₀.₅Zr₀.₅O₂ and ZrO₂ on one electrode, beyond the usual shift between those films, 30% of the barriers differed by over 0.25 eV (14% of their mean), and the worst by 2.5 eV, which can reverse the change on switching. So such a difference may come from the face that was found, and not from the film or electrode."], "members": [{"member": "ending in (Zr,Ti)O₂", "note": "It has doubts on the k-mesh. ", "r²SCAN+rVV10": -0.11, "PBEsol": -0.18, "LDA": -0.2, "RPBE": -0.17, "TASK": -0.02}, {"member": "ending in PbO", "note": "Symmetry holds its faces, which may be at a saddle point.", "r²SCAN+rVV10": 1.01, "PBEsol": 0.79, "LDA": 0.73, "RPBE": 0.82, "TASK": 1.23}], "agreement": {"margin": 0.05, "all methods": {"on_each_member's_sign": {"agree": 1, "disagree": 0, "too_close_to_tell": 1}, "on_each_pair's_order": {"agree": 1, "disagree": 0}}, "PBEsol against r²SCAN+rVV10": {"on_each_member's_sign": {"agree": 2, "disagree": 0}, "on_each_pair's_order": {"agree": 1, "disagree": 0}, "mean_difference": -0.145, "mean_absolute_difference_as_percent_of_the_mean_size": 25.9, "mean_absolute_difference_in_changes_between_members_as_percent_of_their_mean_size": 13.4}, "LDA against r²SCAN+rVV10": {"on_each_member's_sign": {"agree": 2, "disagree": 0}, "on_each_pair's_order": {"agree": 1, "disagree": 0}, "mean_difference": -0.185, "mean_absolute_difference_as_percent_of_the_mean_size": 33.0, "mean_absolute_difference_in_changes_between_members_as_percent_of_their_mean_size": 17.0}, "RPBE against r²SCAN+rVV10": {"on_each_member's_sign": {"agree": 2, "disagree": 0}, "on_each_pair's_order": {"agree": 1, "disagree": 0}, "mean_difference": -0.125, "mean_absolute_difference_as_percent_of_the_mean_size": 22.3, "mean_absolute_difference_in_changes_between_members_as_percent_of_their_mean_size": 11.6}, "TASK against r²SCAN+rVV10": {"on_each_member's_sign": {"agree": 1, "disagree": 0, "too_close_to_tell": 1}, "on_each_pair's_order": {"agree": 1, "disagree": 0}, "mean_difference": 0.155, "mean_absolute_difference_as_percent_of_the_mean_size": 27.7, "mean_absolute_difference_in_changes_between_members_as_percent_of_their_mean_size": 11.6}}}, {"quantity": "the electron barrier at the top electrode, with the polarisation pointing away from it, with HSE06's band edges, in eV", "methods_and_checks": ["Each is a shorted, periodic stack at 0 K, relaxed in r²SCAN+rVV10 in VASP from one domain, with interfaces that the learned potential PET-MAD proposed. The other methods are single points on that structure. The electrodes are strained onto the film, by amounts and in cells that can differ between members. An alloy is one ordered arrangement. A stack with an electrode of pure Fe, Co or Ni has collinear spin, and any other has no spin, even if it's magnetic. A barrier is the distance from the Fermi level to the film's band edge, extrapolated to its outermost cations along the straight line of the electrostatic potential at its middle's atoms, whose slope is the field. In a polar (001) fluorite that line is fitted with a tail from each face, which falls to 31% a plane, so its field is the one that the middle would have without the faces' distortions. The values with HSE06's edges are r²SCAN+rVV10's, moved by HSE06's shift of the edge in the film's bulk, so for one bulk their changes are r²SCAN+rVV10's own. These ideal interfaces miss our marks against measured ones, which are rough, oxidised and full of defects. Our 52 barriers with HSE06's edges are a mean of 0.6 eV (28%) off, counting three that we couldn't calculate as wholly wrong, and their changes between electrodes 0.47 eV (94%), with 71% of signs right. In GaN the Fermi level always came out too near the valence band, by up to 1.2 eV. In our own tests, HSE06 in the whole stack differed from its edges alone by a mean of 0.15 eV, and by up to 0.7 (25%). An electrode twice as thick moved two stacks' barriers by up to 0.07 eV (3%), and Quantum ESPRESSO matched VASP's PBEsol barriers to a mean of 0.01 eV (under 1%). Faces of nearly the same energy can have very different barriers, and the search can miss a lower one. Between HfO₂, Hf₀.₅Zr₀.₅O₂ and ZrO₂ on one electrode, beyond the usual shift between those films, 30% of the barriers differed by over 0.25 eV (14% of their mean), and the worst by 2.5 eV, which can reverse the change on switching. So such a difference may come from the face that was found, and not from the film or electrode."], "members": [{"member": "ending in (Zr,Ti)O₂", "note": "It has doubts on the k-mesh. ", "HSE06's edges on r²SCAN+rVV10's line-up": 1.66}, {"member": "ending in PbO", "note": "Symmetry holds its faces, which may be at a saddle point.", "HSE06's edges on r²SCAN+rVV10's line-up": 1.73}]}, {"quantity": "the electron barrier at the top electrode, with the polarisation pointing away from it, in eV", "methods_and_checks": ["Each is a shorted, periodic stack at 0 K, relaxed in r²SCAN+rVV10 in VASP from one domain, with interfaces that the learned potential PET-MAD proposed. The other methods are single points on that structure. The electrodes are strained onto the film, by amounts and in cells that can differ between members. An alloy is one ordered arrangement. A stack with an electrode of pure Fe, Co or Ni has collinear spin, and any other has no spin, even if it's magnetic. A barrier is the distance from the Fermi level to the film's band edge, extrapolated to its outermost cations along the straight line of the electrostatic potential at its middle's atoms, whose slope is the field. In a polar (001) fluorite that line is fitted with a tail from each face, which falls to 31% a plane, so its field is the one that the middle would have without the faces' distortions. These ideal interfaces miss our marks against measured ones, which are rough, oxidised and full of defects. Our 52 barriers with HSE06's edges are a mean of 0.6 eV (28%) off, counting three that we couldn't calculate as wholly wrong, and their changes between electrodes 0.47 eV (94%), with 71% of signs right. In GaN the Fermi level always came out too near the valence band, by up to 1.2 eV. In our own tests, HSE06 in the whole stack differed from its edges alone by a mean of 0.15 eV, and by up to 0.7 (25%). An electrode twice as thick moved two stacks' barriers by up to 0.07 eV (3%), and Quantum ESPRESSO matched VASP's PBEsol barriers to a mean of 0.01 eV (under 1%). Faces of nearly the same energy can have very different barriers, and the search can miss a lower one. Between HfO₂, Hf₀.₅Zr₀.₅O₂ and ZrO₂ on one electrode, beyond the usual shift between those films, 30% of the barriers differed by over 0.25 eV (14% of their mean), and the worst by 2.5 eV, which can reverse the change on switching. So such a difference may come from the face that was found, and not from the film or electrode."], "members": [{"member": "ending in (Zr,Ti)O₂", "note": "It has doubts on the k-mesh. ", "PBEsol": 1.14, "LDA": 1.1, "RPBE": 1.19, "TASK": 1.63}, {"member": "ending in PbO", "note": "Symmetry holds its faces, which may be at a saddle point.", "r²SCAN+rVV10": 1.43, "PBEsol": 1.25, "LDA": 1.21, "TASK": 1.69}]}, {"quantity": "the upward polarisation in the film's middle, as a share of the bulk's at the same strain, after relaxing from the upward state", "methods_and_checks": ["Each is a shorted, periodic stack at 0 K, relaxed in r²SCAN+rVV10 in VASP from one domain, with interfaces that the learned potential PET-MAD proposed. The other methods are single points on that structure. The electrodes are strained onto the film, by amounts and in cells that can differ between members. An alloy is one ordered arrangement. A stack with an electrode of pure Fe, Co or Ni has collinear spin, and any other has no spin, even if it's magnetic. The barriers' changes on switching also miss our mark. Eight are a mean of 0.7 eV (130%) from measured ones, which is worse than guessing no change. SrRuO₃'s screening length on BaTiO₃ is 2.1 and 3.4 times two measured ones. An electrode twice as thick moved two stacks' changes by 0.05 eV (14 and 10%). Faces of nearly the same energy can have very different barriers, and the search can miss a lower one. Between HfO₂, Hf₀.₅Zr₀.₅O₂ and ZrO₂ on one electrode, beyond the usual shift between those films, 30% of the barriers differed by over 0.25 eV (14% of their mean), and the worst by 2.5 eV, which can reverse the change on switching. So such a difference may come from the face that was found, and not from the film or electrode."], "members": [{"member": "ending in (Zr,Ti)O₂", "note": "It has doubts on the k-mesh. ", "r²SCAN+rVV10": 0.88}, {"member": "ending in PbO", "note": "Symmetry holds its faces, which may be at a saddle point.", "r²SCAN+rVV10": 0.98}]}, {"quantity": "the top electrode's electron barrier with the polarisation pointing away from it, less that with it pointing towards it, in eV", "methods_and_checks": ["Each is a shorted, periodic stack at 0 K, relaxed in r²SCAN+rVV10 in VASP from one domain, with interfaces that the learned potential PET-MAD proposed. The other methods are single points on that structure. The electrodes are strained onto the film, by amounts and in cells that can differ between members. An alloy is one ordered arrangement. A stack with an electrode of pure Fe, Co or Ni has collinear spin, and any other has no spin, even if it's magnetic. A barrier is the distance from the Fermi level to the film's band edge, extrapolated to its outermost cations along the straight line of the electrostatic potential at its middle's atoms, whose slope is the field. In a polar (001) fluorite that line is fitted with a tail from each face, which falls to 31% a plane, so its field is the one that the middle would have without the faces' distortions. A cubic electrode on a perovskite starts from one registry in both polarities, and otherwise each polarity has its own lowest interfaces. A change in their bonding can outweigh the imperfect screening, and reverse the sign. The barriers' changes on switching also miss our mark. Eight are a mean of 0.7 eV (130%) from measured ones, which is worse than guessing no change. SrRuO₃'s screening length on BaTiO₃ is 2.1 and 3.4 times two measured ones. An electrode twice as thick moved two stacks' changes by 0.05 eV (14 and 10%). Faces of nearly the same energy can have very different barriers, and the search can miss a lower one. Between HfO₂, Hf₀.₅Zr₀.₅O₂ and ZrO₂ on one electrode, beyond the usual shift between those films, 30% of the barriers differed by over 0.25 eV (14% of their mean), and the worst by 2.5 eV, which can reverse the change on switching. So such a difference may come from the face that was found, and not from the film or electrode."], "members": [{"member": "ending in (Zr,Ti)O₂", "note": "It has doubts on the k-mesh. "}, {"member": "ending in PbO", "note": "Symmetry holds its faces, which may be at a saddle point."}]}, {"quantity": "the top electrode's effective screening length, in Å", "methods_and_checks": ["Each is a shorted, periodic stack at 0 K, relaxed in r²SCAN+rVV10 in VASP from one domain, with interfaces that the learned potential PET-MAD proposed. The other methods are single points on that structure. The electrodes are strained onto the film, by amounts and in cells that can differ between members. An alloy is one ordered arrangement. A stack with an electrode of pure Fe, Co or Ni has collinear spin, and any other has no spin, even if it's magnetic. A barrier is the distance from the Fermi level to the film's band edge, extrapolated to its outermost cations along the straight line of the electrostatic potential at its middle's atoms, whose slope is the field. In a polar (001) fluorite that line is fitted with a tail from each face, which falls to 31% a plane, so its field is the one that the middle would have without the faces' distortions. The effective screening length is ε₀ times the barrier's change on switching, over the displacement field's. A cubic electrode on a perovskite starts from one registry in both polarities, and otherwise each polarity has its own lowest interfaces. A change in their bonding can outweigh the imperfect screening, and reverse the sign. The barriers' changes on switching also miss our mark. Eight are a mean of 0.7 eV (130%) from measured ones, which is worse than guessing no change. SrRuO₃'s screening length on BaTiO₃ is 2.1 and 3.4 times two measured ones. An electrode twice as thick moved two stacks' changes by 0.05 eV (14 and 10%). Faces of nearly the same energy can have very different barriers, and the search can miss a lower one. Between HfO₂, Hf₀.₅Zr₀.₅O₂ and ZrO₂ on one electrode, beyond the usual shift between those films, 30% of the barriers differed by over 0.25 eV (14% of their mean), and the worst by 2.5 eV, which can reverse the change on switching. So such a difference may come from the face that was found, and not from the film or electrode."], "members": [{"member": "ending in (Zr,Ti)O₂", "note": "It has doubts on the k-mesh. "}, {"member": "ending in PbO", "note": "Symmetry holds its faces, which may be at a saddle point."}]}, {"quantity": "the field along the polarisation, in MV/cm", "methods_and_checks": ["Each is a shorted, periodic stack at 0 K, relaxed in r²SCAN+rVV10 in VASP from one domain, with interfaces that the learned potential PET-MAD proposed. The other methods are single points on that structure. The electrodes are strained onto the film, by amounts and in cells that can differ between members. An alloy is one ordered arrangement. A stack with an electrode of pure Fe, Co or Ni has collinear spin, and any other has no spin, even if it's magnetic. A barrier is the distance from the Fermi level to the film's band edge, extrapolated to its outermost cations along the straight line of the electrostatic potential at its middle's atoms, whose slope is the field. In a polar (001) fluorite that line is fitted with a tail from each face, which falls to 31% a plane, so its field is the one that the middle would have without the faces' distortions. A cubic electrode on a perovskite starts from one registry in both polarities, and otherwise each polarity has its own lowest interfaces. A change in their bonding can outweigh the imperfect screening, and reverse the sign. The barriers' changes on switching also miss our mark. Eight are a mean of 0.7 eV (130%) from measured ones, which is worse than guessing no change. SrRuO₃'s screening length on BaTiO₃ is 2.1 and 3.4 times two measured ones. An electrode twice as thick moved two stacks' changes by 0.05 eV (14 and 10%). Faces of nearly the same energy can have very different barriers, and the search can miss a lower one. Between HfO₂, Hf₀.₅Zr₀.₅O₂ and ZrO₂ on one electrode, beyond the usual shift between those films, 30% of the barriers differed by over 0.25 eV (14% of their mean), and the worst by 2.5 eV, which can reverse the change on switching. So such a difference may come from the face that was found, and not from the film or electrode."], "members": [{"member": "ending in (Zr,Ti)O₂", "note": "It has doubts on the k-mesh. "}, {"member": "ending in PbO", "note": "Symmetry holds its faces, which may be at a saddle point."}]}]}